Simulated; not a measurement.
{"formula": "Tl2MgGeCl6", "space_group": "R-3", "property": "relaxed structure and formation energy", "method": {"name": "r²SCAN+rVV10", "program": "our DFT code"}, "notes": ["A learned potential took the relaxation's first steps, and DFT finished it. No distortion of lower symmetry was looked for, except any that an order of spins or orbitals brings, so the crystal may be unstable against one.", "The values with spin–orbit coupling rest on a further run, with no atom moved. All the others leave it out. In our tests on six compounds, our DFT code and VASP differed by 0.01 eV per atom on average in the coupling's effect on the formation energy.", "The hull is built from a list of measured and predicted phases of these elements, in the same method. Most of those were relaxed by a learned potential and then loosely by DFT, which in a few left the potential's cell as it was.", "Without spin–orbit coupling, which lowers free atoms of Tl, Pb, Bi and Po, the cohesive energy is too high.", "Through its 9 Cl, Tl shares faces with 1 Mg and 1 Ge, edges with 6 Tl, 3 Mg and 3 Ge, and corners with 6 Tl. Through its 6 Cl, Mg shares faces with 2 Tl, edges with 6 Tl, and corners with 6 Ge. Through its 6 Cl, Ge shares faces with 2 Tl, edges with 6 Tl, and corners with 6 Mg.", "The formation energy is relative to hcp Tl, hcp Mg, diamond Ge and Cl₂ molecules.", "Our list of phases has no other structure of this formula, so none was compared.", "Without spin–orbit coupling, the gap in r²SCAN+rVV10 of a halide of Tl or Pb is typically about 10% too narrow."], "values": {"formation_energy_eV_per_atom": -1.429, "energy_above_hull_meV_per_atom": 46, "cohesive_energy_eV_per_atom": 3.27, "band_gap_eV": 3.63, "gap_is_direct": false, "least_direct_gap_eV": 3.81, "density_g_per_cm3": 4.63, "volume_Å3_per_atom": 25.74, "magnetic_order": "none", "formation_energy_with_spin_orbit_eV_per_atom": -1.39, "band_gap_with_spin_orbit_eV": 3.56, "least_direct_gap_with_spin_orbit_eV": 3.72, "dimensions_of_bonding": 3, "is_polar": false, "nearest_neighbours_Å": {"Mg–Cl": 2.49, "Ge–Cl": 2.63, "Tl–Cl": 3.2}, "neighbours": {"Tl": "9 Cl (3 at 3.20, 3 at 3.52 and 3 at 3.61 Å) [3 more Cl at 4.00 Å]", "Mg": "6 Cl at 2.49 Å [MgCl₆ octahedron]", "Ge": "6 Cl at 2.63 Å [GeCl₆ octahedron]", "Cl": "1 Mg at 2.49 Å, 1 Ge at 2.63 Å and 3 Tl (1 at 3.20, 1 at 3.52 and 1 at 3.61 Å)"}, "lowest_mixture_of_other_formulas": [{"formula": "TlGeCl3", "space_group": "P2_1/m", "share_of_atoms": 0.5, "formation_energy_eV_per_atom": -1.101, "structure_is_from": "Alexandria"}, {"formula": "TlMgCl3", "space_group": "Pnma", "share_of_atoms": 0.5, "formation_energy_eV_per_atom": -1.85, "structure_is_from": "OQMD"}], "energy_above_that_mixture_meV_per_atom": 46}, "structure": {"cell": {"a": 7.202, "c": 17.19}, "sites": [["Tl", "6c", 0, 0, 0.2485], ["Mg", "3a", 0, 0, 0], ["Ge", "3b", 0, 0, 0.5], ["Cl", "18f", 0.0114, 0.4505, 0.7487]], "relaxed_in": "r²SCAN+rVV10", "before_relaxation": {"source": "a calculated one from the Alexandria database", "space_group": "R-3", "cell": {"a": 7.318, "c": 17.578}, "sites": [["Tl", "6c", 0, 0, 0.247], ["Mg", "3a", 0, 0, 0], ["Ge", "3b", 0, 0, 0.5], ["Cl", "18f", 0.0113, 0.4499, 0.7486]]}}, "notes_on_the_results": {"notes": ["No moments survive from a start with parallel spins.", "The band gap is indirect, from the zone-boundary point k = (0, 0.5, 1) to the zone-boundary point k = (0, 0, 1.5). The least direct gap lies at the zone-boundary point k = (0.5, 0, 0.5). Here k is in the reciprocal axes of the conventional cell."], "on_the_method": {"known_error": "On compounds with a large volume per atom in our tests, it missed measured formation enthalpies by 0.06 eV per atom and volumes by 1.7% on average. Its competing phases and elements may have used any of our builds. Put on one zero, their energies agreed within 0.13 meV per atom in nine of ten, but about one magnetic run in fifty ended in another state."}}, "run_times": {"relaxation_and_ground_state": ["The learned potential PET-MAD, first guess at the structure, which DFT may not use (10 atoms): 13 s on 4 vCPUs (AMD EPYC).", "Our DFT code, r²SCAN+rVV10 single point, 2 runs (10 atoms): 6 s (3×3×3 k-mesh) and 13 s (50 k-points, spin-polarised) on 4 vCPUs (Intel Xeon).", "Our DFT code, r²SCAN+rVV10 relaxation, 2 runs (10 atoms): 7 s (162 k-points, 2 steps) and 8 s (50 k-points, 6 steps) on 16 vCPUs (Intel Xeon).", "Our DFT code, r²SCAN+rVV10 single point with band energies, 2 runs (10 atoms, 50 k-points): 14 s (bands at 41 k-points) and 16 s (bands at 17 k-points) on 4 vCPUs (Intel Xeon).", "Our DFT code, r²SCAN+rVV10+SOC single point with band energies (10 atoms, 3×3×3 k-mesh, bands at 9 k-points): 4 s on 16 vCPUs (AMD EPYC).", "Together these used 9.2 vCPU-minutes."]}}